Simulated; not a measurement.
{"formula": "Y3Ni2Zn4", "space_group": "C2/m", "property": "relaxed structure and formation energy", "method": {"name": "r²SCAN", "program": "dft", "known_error": "On alloys and other crystals with few anions or none in our tests, it missed measured formation enthalpies by 0.05 eV per atom and volumes by 1.5% on average. Its competing phases and elements may have used any of our builds. Put on one zero, their energies agreed within 0.13 meV per atom in nine of ten, but about one magnetic run in fifty ended in another state."}, "notes": ["A learned potential took the relaxation's first steps, and DFT finished it. No distortion of lower symmetry was looked for, except any that an order of spins or orbitals brings, so the crystal may be unstable against one.", "The hull is built from a list of measured and predicted phases of these elements, in the same method. Most of those were relaxed by a learned potential and then loosely by DFT, which in a few left the potential's cell as it was.", "In our tests the cohesive energies of 22 transition metals missed by 0.4 eV per atom on average, and a compound carries its elements' errors in proportion.", "The states at the Fermi level are averaged over about 0.1 eV.", "A label such as Y1 counts that element's sites, in the structure's order.", "The formation energy is relative to hcp Y (ferromagnetic in r²SCAN, unlike the real metal; the moments lower that metal by about 40 meV per Y atom), ferromagnetic fcc Ni and hcp Zn.", "Our list of phases has no other structure of this formula, so none was compared."], "structure": {"cell": {"a": 10.491, "b": 4.239, "c": 8.2, "beta": 111.5}, "sites": [["Y", "2a", 0, 0, 0], ["Y", "4i", 0.3223, 0, 0.3485], ["Ni", "4i", 0.3982, 0, 0.7309], ["Zn", "4i", 0.0426, 0, 0.3746], ["Zn", "4i", 0.2823, 0, 0.9428]], "relaxed_in": "r²SCAN", "before_relaxation": {"source": "a calculated one from the Alexandria database", "space_group": "C2/m", "cell": {"a": 10.573, "b": 4.292, "c": 8.291, "beta": 113.26}, "sites": [["Y", "2a", 0, 0, 0], ["Y", "4i", 0.3189, 0, 0.3539], ["Ni", "4i", 0.4019, 0, 0.7344], ["Zn", "4i", 0.0358, 0, 0.3696], ["Zn", "4i", 0.2828, 0, 0.9436]]}}, "values": {"formation_energy_eV_per_atom": -0.395, "energy_above_hull_meV_per_atom": 45, "cohesive_energy_eV_per_atom": 3.46, "band_gap_eV": 0.0, "states_at_fermi_level_per_eV_per_atom": 0.75, "unenhanced_sommerfeld_coefficient_mJ_per_K2_per_mol_of_atoms": 1.76, "density_g_per_cm3": 6.32, "volume_Å3_per_atom": 18.85, "magnetic_order": "none", "dimensions_of_bonding": 3, "is_polar": false, "nearest_neighbours_Å": {"Ni–Zn": 2.45, "Y–Ni": 2.94, "Y–Zn": 2.94}, "neighbours": {"Y1": "8 Zn (2 at 2.94, 4 at 3.02 and 2 at 3.16 Å), 4 Ni at 2.96 Å and 2 Y at 3.54 Å", "Y2": "4 Ni (1 at 2.94, 2 at 3.03 and 1 at 3.23 Å), 8 Zn at 3.02 to 3.20 Å and 2 Y at 3.54 and 3.65 Å", "Ni": "3 Zn (2 at 2.45 and 1 at 2.46 Å) and 6 Y at 2.94 to 3.23 Å", "Zn1": "2 Ni at 2.45 Å, 1 Zn at 2.53 Å and 6 Y at 2.94 to 3.09 Å", "Zn2": "1 Ni at 2.46 Å, 2 Zn at 2.51 Å and 6 Y at 3.02 to 3.20 Å"}, "lowest_mixture_of_other_formulas": [{"formula": "YNiZn", "space_group": "Pnma", "share_of_atoms": 0.667, "formation_energy_eV_per_atom": -0.434, "structure_is_by_analogy": true}, {"formula": "YZn2", "space_group": "Imma", "share_of_atoms": 0.333, "formation_energy_eV_per_atom": -0.453, "structure_is_by_analogy": true}], "energy_above_that_mixture_meV_per_atom": 45}, "notes_on_the_results": {"notes": ["No lower state came from starting with parallel or opposed spins."]}, "run_times": {"relaxation_and_ground_state": ["The learned potential PET-OMat, first guess at the structure, which DFT may not use (9 atoms): 16 s on 4 vCPUs (AMD EPYC).", "r²SCAN single point, 4 runs (9 atoms): from 11 s (240 k-points, light settings) to 16 s (72 k-points, spin-polarised) on 4 vCPUs (AMD EPYC), summing to 50 s.", "r²SCAN single point, 9 runs: from 5 s (9 atoms, 240 k-points, spin-polarised, light settings) to 31 s (18 atoms, 120 k-points, spin-polarised, light settings) on 16 vCPUs (AMD EPYC), summing to 2.4 min.", "r²SCAN relaxation (9 atoms, 240 k-points, 6 steps): 16 s on 16 vCPUs (AMD EPYC).", "r²SCAN single point with band energies (9 atoms, 288 k-points, bands at 390 k-points): 14 s on 16 vCPUs (AMD EPYC).", "Together these used 51 vCPU-minutes."]}}